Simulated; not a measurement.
{"formula": "Sc2Cu3Ga5", "space_group": "Cmc2_1", "property": "orbital make-up of the electronic states", "method": {"name": "r²SCAN, with Löwdin's projections of the states", "program": "our DFT code", "known_error": "In our tests on 61 crystals, our DFT code and VASP agreed within 0.05 eV on a centre and 1 point on a share nine times in ten, but another choice of orbitals often changes a share by 10 to 60% of itself, and typically moves a centre by 0.1 eV, or by 0.3 for an early metal's d and 0.7 for a metal's p."}, "notes": ["Our DFT code projects the states on free atoms' orbitals, made orthogonal by Löwdin's method, and our own script averages over energy, so counts and shares are approximate.", "A shell's centre is the mean energy of the middle 80% of its filled states, over all its element's atoms, and its marks are the means around their 10% and 90% points. Its count includes its share of the bonds, so a formally empty shell has one too.", "Energies are from the Fermi level, and states are counted down to −12 eV, or −17 for Sc 3d, Ga 4s and Ga 4p. A shell may have gaps between its marks, so its centre is a mean and needn't be a level. Weight in a distant band can pull a mark far out, and the centre too.", "Densities of states are of both spins, and are converged to about 5%, except beside narrow peaks and in dips. Those at the Fermi level are averaged over about 0.1 eV, so beside a steep edge they take in its tail.", "The rest of the states lies in shells that aren't named, such as most elements' outer s, or in no orbital, as between the atoms. Most metals' empty p shells aren't projected on, so their neighbours' counts and shares take in part of that weight.", "The d shell of Sc is wide enough to take in part of the neighbours' states, so its weight in the filled states and at the Fermi level can be too high."], "values": {"filled_shells": {"Sc 3d": {"electrons_per_atom": 1.9, "centre_eV": -2.13, "lower_mark_eV": -6.2, "upper_mark_eV": -0.3}, "Cu 3d": {"electrons_per_atom": 9.7, "centre_eV": -3.83, "lower_mark_eV": -4.7, "upper_mark_eV": -2.9}, "Ga 4s": {"electrons_per_atom": 1.2, "centre_eV": -6.75, "lower_mark_eV": -9.8, "upper_mark_eV": -2.1}, "Ga 4p": {"electrons_per_atom": 2.4, "centre_eV": -3.48, "lower_mark_eV": -8.0, "upper_mark_eV": -0.8}}, "states_at_the_fermi_level_per_eV_per_atom": 0.36, "mean_states_per_eV_per_atom_in_ranges_from_the_fermi_level": {"−1.5 to 0 eV": 0.41, "−0.3 to 0 eV": 0.31, "0 to 0.3 eV": 0.31, "0 to 1.5 eV": 0.41}, "shares_at_the_fermi_level_percent": {"Sc 3d": 42, "Ga 4p": 37, "Cu 3d": 7, "Ga 4s": 6, "the rest": 8}, "states_at_the_fermi_level_per_eV_per_atom_of_its_element": {"Sc 3d": 0.75, "Cu 3d": 0.082, "Ga 4s": 0.046, "Ga 4p": 0.27}}, "structure": {"cell": {"a": 4.077, "b": 23.52, "c": 6.51}, "sites": [["Sc", "4a", 0, 0.0173, 0], ["Sc", "4a", 0, 0.3259, 0.022], ["Cu", "4a", 0, 0.1069, 0.732], ["Cu", "4a", 0, 0.276, 0.5313], ["Cu", "4a", 0, 0.4503, 0.7854], ["Ga", "4a", 0, 0.1015, 0.3414], ["Ga", "4a", 0, 0.2068, 0.8239], ["Ga", "4a", 0, 0.2097, 0.2348], ["Ga", "4a", 0, 0.3809, 0.4951], ["Ga", "4a", 0, 0.4499, 0.1773]], "relaxed_in": "r²SCAN", "starting_structure": "a calculated one from the Alexandria database"}, "ground_state": {"method": "r²SCAN", "program": "our DFT code", "energy_above_hull_meV_per_atom": 23, "magnetic_order": "none"}, "notes_on_the_results": {"notes": ["Within 1.5 eV of the Fermi level the density of states, per eV and atom and averaged over about 0.1 eV, is highest (0.74) at the upper end of that range. Within 1.5 eV of the Fermi level it is lowest (0.25) at +0.50 eV."]}, "run_times": {"this_property": ["Our DFT code, r²SCAN single point with density of states (20 atoms, 486 k-points, 2,560-point k-mesh for the density of states): 4.0 min on 16 vCPUs (AMD EPYC)."]}}